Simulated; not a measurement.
{"formula": "Fe7Al4Ge6", "space_group": "Im-3m", "property": "optical response and colour of a metal", "method": {"name": "r²SCAN", "program": "dft", "known_error": "In our tests on 21 metals, its reflectance near 633 nm missed the measured one by 4 percentage points in the median, but by 19 to 28 in copper, TiN and AuAl₂, and in an earlier test by 38 in VN."}, "notes": ["The spectrum is that of independent particles, without local fields or spin–orbit coupling. The free electrons' damping isn't calculated, but taken as 0.1 eV. The transitions between bands are smeared by 0.1 eV, and their lifetimes, which would smooth peaks and dips, are left out.", "A reflectance is a flat surface's at normal incidence, and the colour is that of its mirror reflection in daylight. They and ε are means over polarisations. The film is free-standing and has that mean ε, and the sunlight is AM1.5G. The sphere is far smaller than the wavelength, and a value for a range is a mean over photon energy.", "These are the figures of the magnetic order that is given, and can change much with that order. The plasma energy and colour can be far off if the moments are false.", "The lowest plasmon is taken as the first energy at which ε₁ rises through zero with an ε₂ under 2, or under 5 if that zero is sharp. The strongest peak of energy loss can lie far higher. Over 8 eV ε₁ often grazes zero, so the plasmon can be many eV wide, and another zero could have counted. Its energy hasn't been tested against measurement.", "The remaining notes are on the crystal's structure and ground state.", "r²SCAN puts the magnetic metals Cr, Fe and Co too low in energy beside many of their compounds, so one that has been made can seem unstable, most of all where that element is among its competing phases.", "r²SCAN can give a metal moments that are too large, or that the real one lacks, and can choose the wrong order."], "values": {"unscreened_plasma_energy_of_free_electrons_eV": 2.18, "lowest_plasmon_eV": 18.96, "interband_onset_eV": null, "reflectance_percent": {"450 nm": 51, "550 nm": 56, "633 nm": 54, "650 nm": 53}, "permittivity_at_633_nm": {"ε1": 11, "ε2": 26}, "interband_ε2": {"0.5 eV": 43, "0.75 eV": 25, "1 eV": 31, "1.25 eV": 28, "1.5 eV": 26, "2 eV": 26, "3 eV": 16, "5 eV": 16}, "colour_CIELAB": {"L*": 79, "a*": -3, "b*": 4, "C*": 5}, "sunlight_absorbed_by_an_opaque_piece_percent": 46, "daylight_through_a_10_nm_film_percent": 17, "absorption_of_a_small_sphere_in_water_um2_per_um3": {"400 to 700 nm": 11, "700 to 1350 nm": 3.6}, "mean_interband_ε2_from_800_to_2500_nm": 29}, "structure": {"cell": {"a": 7.698}, "sites": [["Fe", "2a", 0, 0, 0], ["Fe", "12d", 0.25, 0, 0.5], ["Al", "8c", 0.25, 0.25, 0.25], ["Ge", "12e", 0.3031, 0, 0]], "relaxed_in": "r²SCAN", "starting_structure": "a calculated one from the Alexandria database"}, "ground_state": {"method": "r²SCAN", "program": "dft", "energy_above_hull_meV_per_atom": 149, "magnetic_order": "ferrimagnetic"}, "notes_on_the_results": {"notes": ["The mean ε₁ first rises through zero at 0.43 eV, but with an ε₂ of 56 that is too damped to count as a plasmon. The lowest zero that is sharp, or has little loss, is the plasmon at 18.96 eV.", "Up to 8 eV, the mean ε₂ of the transitions between bands has local peaks of 33 at 1.1 eV and 17 at 4.7 eV. It is already over 1 at 0.3 eV, the lowest energy that is looked at, so no onset is given. A clear window, in which it stays under 1 just above the plasmon, is looked for only where the plasmon lies under 5 eV.", "The absorption of a small sphere of it in water has no strong, clear peak between 0.5 and 5 eV, but rises to 33 μm² per μm³ by 5 eV. The sphere's plasmon needs ε₁ near −3.5 and a small ε₂."]}, "run_times": {"this_property": ["r²SCAN single point with independent-particle optics (17 atoms, 8×8×8 k-mesh, 216 bands, k·p interpolation between the k-points, spin-polarised): 60 s on 16 vCPUs (AMD EPYC)."]}}